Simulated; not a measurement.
{"material": "SnSb₂Te₄ on PbI₂", "family": "stacked monolayers of unlike semiconductors", "design": {"first": "PbI2", "second": "SnSb2Te4"}, "what": "The band offsets of one monolayer on another. The barrier for an electron is the second sheet's conduction edge less the first's, and for a hole the first's valence edge less the second's. Where a sheet's two faces are of different elements, the one named last faces the other sheet. A polar sheet's free structure may be given either way up. No sheet's stability was tested. Structures are Cartesian, in Å.", "method": "The programs are VASP 6.6.1 (our patched build r9) and our DFT code, both without spin polarisation. Each free sheet is relaxed in r²SCAN+rVV10 in VASP, within its structure type, after a rough relaxation in PBEsol. Its band edges against the vacuum are from HSE06 in VASP, plus a shift by spin–orbit coupling. Its r²SCAN edges, which are given for comparison, are also VASP's, without the coupling. For PbI₂, the spin–orbit shift is the difference between HSE06's bands with and without the coupling, in our DFT code. That sheet's bands are then interpolated onto a finer k-mesh, with the help of r²SCAN's bands with the coupling, also from our DFT code. For SnSb₂Te₄, the spin–orbit shift is from r²SCAN in VASP. A slightly strained common cell gives the spacing, the binding and the dipole that joining makes, which is added to the offsets. The stack is relaxed in r²SCAN+rVV10 in VASP, with no dipole correction, and then in our DFT code, with a dipole correction, to forces of 0.03 eV/Å. Its binding and dipole are from single points in r²SCAN+rVV10 in our DFT code, with a dipole correction and without spin–orbit coupling. The common cell stands for a twisted or incommensurate stack, on which the spacing and binding depend. The sheets' mixing of states and screening of each other are left out, as are excitons, and an alloy is one ordered cell. The check against measurements used only VASP, with spin–orbit shifts from r²SCAN, so the steps in our DFT code are untested against measurement.", "check_against_measurements": {"summary": "No barrier for electrons was scored against a measurement in this family. Five between dichalcogenides of Mo, W or Pt were missed by 0.07 eV on average (Baranowski 2017, Li 2021, Catanzaro 2023, Zhao 2024, Zhang 2025). The one that was found for another sheet, from MoS₂ into BN, is converted from two measurements for holes that disagree (Xing 2020, Huberich 2026), and the calculation is 1.3 eV under their mean. The barrier for holes failed its check, mostly through doubtful measurements that it missed by up to 2.8 eV, as from WSe₂ into SnS₂ (Zribi 2019). It was 0.4 to 0.5 eV too small into BN from three dichalcogenides (Ulstrup 2019, Sushko 2020, Magorrian 2022), and 0.4 too large from MoSe₂ into PbI₂ (Xiao 2020). From WS₂ into GaS it is 0.97 eV, against 0.58 for stoichiometric GaS and 0.92 for a sulphur-poor film (Lu 2021). The least change below is a guess from those misses. No binding energy was checked.", "properties": {"barrier for electrons": {"bar": "unchecked", "least_change_taken_as_resolved": "0.6 eV"}}, "failed": {"barrier for holes": "an error in a change of 1.12 eV, against a bar of 0.35 and 1.07 for predicting no change, mostly through three doubtful measurements among nine"}}, "caution": "Some of these results are doubtful; see the notes after them.", "first": {"name": "PbI2", "formula": "PbI2", "structure_type": "octahedra, like CdI₂", "edges_against_the_facing_vacuum_eV": {"r2SCAN": {"valence": -6.648, "conduction": -3.652}, "HSE06": {"valence": -6.923, "conduction": -3.611}, "HSE06_with_spin_orbit_shift": {"valence": -6.747, "conduction": -4.297}}, "edges_in_this_cell's_zone": ["0.29 Å⁻¹ from Γ", "Γ"], "gap_eV": 2.45, "least_direct_gap_eV": 2.702, "vacuum_rise_from_far_to_facing_side_eV": 0.0, "before_relaxing": {"symbols": ["I", "Pb", "I"], "cell": [[4.4902, 0.0, 0.0], [-2.2451, 3.888627, 0.0], [0.0, 0.0, 17.543427]], "positions": [[0.0, 2.592418, 7.0], [0.0, 0.0, 8.771713], [2.2451, 1.296209, 10.543427]]}, "relaxed": {"symbols": ["I", "Pb", "I"], "cell": [[4.564774, 0.0, 0.0], [-2.282387, 3.95321, 0.0], [0.0, 0.0, 17.767776]], "positions": [[-0.0, 2.635473, 7.0], [-0.0, 0.0, 8.883888], [2.282387, 1.317737, 10.767776]]}}, "second": {"name": "SnSb2Te4", "formula": "SnSb2Te4", "structure_type": "seven planes, like GeBi₂Te₄", "edges_against_the_facing_vacuum_eV": {"r2SCAN": {"valence": -5.018, "conduction": -4.162}, "HSE06": {"valence": -5.117, "conduction": -4.16}, "HSE06_with_spin_orbit_shift": {"valence": -5.003, "conduction": -4.419}}, "edges_in_this_cell's_zone": ["0.12 Å⁻¹ from Γ", "Γ"], "gap_eV": 0.585, "least_direct_gap_eV": 0.7, "vacuum_rise_from_far_to_facing_side_eV": 0.0, "before_relaxing": {"symbols": ["Sn", "Te", "Te", "Sb", "Sb", "Te", "Te"], "cell": [[4.36111, 0.0, 0.0], [-2.180555, 3.776832, 0.0], [0.0, 0.0, 25.060336]], "positions": [[0.0, 0.0, 12.530168], [0.0, 2.517888, 10.63714], [2.180555, 1.258944, 14.423196], [2.180555, 1.258944, 8.655442], [-0.0, 2.517888, 16.404894], [0.0, 0.0, 7.0], [0.0, 0.0, 18.060336]]}, "relaxed": {"symbols": ["Sn", "Te", "Te", "Sb", "Sb", "Te", "Te"], "cell": [[4.321106, 0.0, 0.0], [-2.160553, 3.742188, 0.0], [0.0, 0.0, 25.060537]], "positions": [[0.0, 0.0, 12.530268], [-0.0, 2.494792, 10.636823], [2.160553, 1.247396, 14.423714], [2.160553, 1.247396, 8.658553], [-0.0, 2.494792, 16.401983], [0.0, 0.0, 7.0], [0.0, 0.0, 18.060537]]}}, "alignment": "type I, with both carriers lowest in SnSb₂Te₄", "barriers_from_first_into_second_eV": {"electron": -0.072, "hole": -1.793}, "stack": {"principal_strains": [[-0.0263, -0.0263], [0.0286, 0.0286]], "spacing_A": 3.645, "rigid_binding_meV_per_A2": 10.85, "rise_of_second_sheet_by_the_dipole_eV": 0.05, "before_relaxing": {"symbols": ["I", "Pb", "I", "I", "Pb", "I", "I", "Pb", "I", "I", "Pb", "I", "I", "Pb", "I", "I", "Pb", "I", "I", "Pb", "I", "Sn", "Te", "Te", "Sb", "Sb", "Te", "Te", "Sn", "Te", "Te", "Sb", "Sb", "Te", "Te", "Sn", "Te", "Te", "Sb", "Sb", "Te", "Te", "Sn", "Te", "Te", "Sb", "Sb", "Te", "Te", "Sn", "Te", "Te", "Sb", "Sb", "Te", "Te", "Sn", "Te", "Te", "Sb", "Sb", "Te", "Te", "Sn", "Te", "Te", "Sb", "Sb", "Te", "Te"], "cell": [[11.759333, 0.0, 0.0], [-5.879667, 10.183882, 0.0], [0.0, 0.0, 32.455313]], "positions": [[5.039714, 0.969894, 7.0], [7.559571, 1.45484, 8.883888], [5.879666, 3.394627, 10.767776], [4.199762, 5.334414, 7.0], [6.719618, 5.819361, 8.883888], [5.039713, 7.759148, 10.767776], [0.839953, 2.424734, 7.0], [3.359809, 2.90968, 8.883888], [1.679904, 4.849467, 10.767776], [3.359809, 9.698935, 7.0], [0.0, 0.0, 8.883888], [10.079428, 1.939787, 10.767776], [0.0, 6.789255, 7.0], [2.519857, 7.274201, 8.883888], [0.839952, 9.213988, 10.767776], [8.399524, 3.879574, 7.0], [-0.839953, 4.364521, 8.883888], [-2.519858, 6.304308, 10.767776], [-4.199762, 8.244095, 7.0], [-1.679905, 8.729041, 8.883888], [2.519857, 0.484947, 10.767776], [1.989904, 8.899041, 19.925045], [2.829857, 6.474308, 21.81849], [0.31, 6.959254, 18.031599], [0.31, 6.959254, 23.79676], [2.829857, 6.474308, 16.05333], [1.989904, 8.899041, 25.455313], [1.989904, 8.899041, 14.394776], [5.349714, 5.989361, 19.925045], [6.189666, 3.564627, 21.81849], [3.669809, 4.049574, 18.031599], [3.669809, 4.049574, 23.79676], [6.189666, 3.564627, 16.05333], [5.349714, 5.989361, 25.455313], [5.349714, 5.989361, 14.394776], [8.709523, 3.07968, 19.925045], [9.549476, 0.654947, 21.81849], [7.029619, 1.139893, 18.031599], [7.029619, 1.139893, 23.79676], [9.549476, 0.654947, 16.05333], [8.709523, 3.07968, 25.455313], [8.709523, 3.07968, 14.394776], [-2.209857, 7.444201, 19.925045], [-1.369905, 5.019467, 21.81849], [7.869571, 5.504414, 18.031599], [7.869571, 5.504414, 23.79676], [-1.369905, 5.019467, 16.05333], [-2.209857, 7.444201, 25.455313], [-2.209857, 7.444201, 14.394776], [1.149952, 4.534521, 19.925045], [1.989905, 2.109787, 21.81849], [-0.529952, 2.594734, 18.031599], [-0.529952, 2.594734, 23.79676], [1.989905, 2.109787, 16.05333], [1.149952, 4.534521, 25.455313], [1.149952, 4.534521, 14.394776], [4.509762, 1.62484, 19.925045], [-0.529953, 9.383988, 21.81849], [-3.04981, 9.868935, 18.031599], [-3.04981, 9.868935, 23.79676], [-0.529953, 9.383988, 16.05333], [4.509762, 1.62484, 25.455313], [4.509762, 1.62484, 14.394776], [0.31, 0.17, 19.925045], [7.029618, 7.929148, 21.81849], [4.509761, 8.414095, 18.031599], [4.509761, 8.414095, 23.79676], [7.029618, 7.929148, 16.05333], [0.31, 0.17, 25.455313], [0.31, 0.17, 14.394776]]}, "relaxed": {"symbols": ["I", "Pb", "I", "I", "Pb", "I", "I", "Pb", "I", "I", "Pb", "I", "I", "Pb", "I", "I", "Pb", "I", "I", "Pb", "I", "Sn", "Te", "Te", "Sb", "Sb", "Te", "Te", "Sn", "Te", "Te", "Sb", "Sb", "Te", "Te", "Sn", "Te", "Te", "Sb", "Sb", "Te", "Te", "Sn", "Te", "Te", "Sb", "Sb", "Te", "Te", "Sn", "Te", "Te", "Sb", "Sb", "Te", "Te", "Sn", "Te", "Te", "Sb", "Sb", "Te", "Te", "Sn", "Te", "Te", "Sb", "Sb", "Te", "Te"], "cell": [[11.759333, 0.0, 0.0], [-5.879667, 10.183882, 0.0], [0.0, 0.0, 32.534759]], "positions": [[5.167247, 1.071639, 7.150455], [7.661767, 1.58129, 9.127473], [5.9741, 3.504047, 11.099854], [4.279453, 5.417835, 7.135973], [6.782773, 5.919707, 9.109882], [5.098796, 7.891119, 11.053876], [0.988414, 2.499478, 7.124613], [3.475308, 2.996051, 9.105724], [1.798336, 5.000945, 10.955139], [3.460671, 9.874018, 7.129819], [0.101235, 0.101876, 9.101145], [10.222292, 2.053806, 11.051602], [0.088677, 6.897589, 7.102735], [2.617703, 7.41346, 9.02775], [0.876534, 9.314158, 10.989991], [8.46161, 3.994309, 7.145283], [-0.729404, 4.449014, 9.023745], [-2.414889, 6.351376, 10.976169], [-4.150858, 8.317241, 7.124396], [-1.615248, 8.824324, 9.048571], [2.6164, 0.561409, 11.061004], [1.948767, 8.864489, 20.050904], [2.787967, 6.427645, 21.908076], [0.272752, 6.913685, 18.206616], [0.267002, 6.910896, 23.834632], [2.79852, 6.427957, 16.295131], [1.948552, 8.8582, 25.439944], [1.981569, 8.835529, 14.688977], [5.305635, 5.937044, 20.057894], [6.146972, 3.520304, 21.902245], [3.621231, 3.99115, 18.217145], [3.629502, 4.016682, 23.84095], [6.151476, 3.522518, 16.250914], [5.305433, 5.944207, 25.438112], [5.315648, 5.925681, 14.658874], [8.663422, 3.038277, 20.051305], [9.515078, 0.611923, 21.899255], [7.002797, 1.099379, 18.222946], [6.981842, 1.090562, 23.845449], [9.515852, 0.601918, 16.261045], [8.667873, 3.0362, 25.439491], [8.651209, 3.049403, 14.660364], [-2.25547, 7.394427, 20.055113], [-1.410659, 4.979108, 21.909407], [7.816849, 5.469549, 18.21587], [7.83927, 5.453518, 23.841132], [-1.415312, 4.970371, 16.297012], [-2.253254, 7.396677, 25.43945], [-2.234244, 7.437926, 14.693544], [1.115524, 4.485085, 20.045457], [1.947493, 2.058681, 21.902029], [-0.566897, 2.55728, 18.203802], [-0.56554, 2.551292, 23.837671], [1.9444, 2.059488, 16.269117], [1.11101, 4.489573, 25.441338], [1.082703, 4.474536, 14.7033], [4.478382, 1.579726, 20.05263], [-0.567037, 9.335274, 21.904611], [-3.086336, 9.81557, 18.200769], [-3.0905, 9.823566, 23.8378], [-0.573495, 9.349174, 16.285372], [4.471592, 1.577441, 25.438802], [4.481751, 1.584662, 14.655441], [0.270076, 0.126045, 20.079324], [6.985725, 7.886684, 21.897515], [4.466347, 8.371643, 18.198134], [4.463385, 8.368195, 23.836167], [6.98929, 7.892635, 16.265146], [0.270768, 0.125774, 25.435755], [0.26314, 0.125851, 14.64443]]}}, "notes_on_the_results": {"warnings": ["One barrier is too near zero for this method to settle the type of alignment."]}, "run_times": ["HSE06 bands of a free sheet in our DFT code, on 12×12 k-points (3 atoms): 80 s on 16 vCPUs (Intel Xeon).", "HSE06 bands of a free sheet with spin–orbit coupling in our DFT code, on 12×12 k-points (3 atoms): 552 s on 16 vCPUs (Intel Xeon).", "r²SCAN bands of a free sheet with spin–orbit coupling in our DFT code, on 24×24 k-points (3 atoms): 36 s on 16 vCPUs (Intel Xeon).", "relaxation in r²SCAN+rVV10, in our DFT code (70 atoms): 87 s on 16 vCPUs (AMD EPYC).", "single point in r²SCAN+rVV10, in our DFT code, 2 runs (49 to 70 atoms): 31 to 36 s each on 16 vCPUs (AMD EPYC, Intel Xeon).", "single point in r²SCAN+rVV10, in our DFT code (21 atoms): 25 s on 8 vCPUs (AMD EPYC)."]}